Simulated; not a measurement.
{"formula": "WMoFeB2", "space_group": "Imm2", "property": "surface energy and work function", "of": {"face": "(0 1 1)", "terminations": ["MoB, with WB at 1.56 Å beneath it as cut", "Fe, with WB at 1.17 Å beneath it as cut"]}, "method": {"name": "r²SCAN on a slab", "program": "dft", "known_error": "In our r²SCAN tests on four faces of Fe and Ni, work functions were 0.25 to 1.0 eV too low, and Fe's mean surface energy matched measurement; other magnets' are untested."}, "notes": ["The slab was started in the crystal's magnetic order, and no other was tried at the face.", "The surface stress is rough: in our test on one face of a metal, it went from 0.8 to 1.9 N/m with the mesh and the thickness.", "The moments are sizes, for each element's outermost atoms, however deep those lie. Each is within a sphere whose radius is about 0.4 of its atom's shortest bond, so a change in that bond at the face changes the value by that alone.", "The cut breaks 22.6 Mo–Fe (2.64 to 2.74 Å), 15.1 Fe–B (2.10 Å), 15.1 W–Mo (2.89 Å), 7.5 Mo–B (2.55 Å), 7.5 W–B (2.55 Å) and 7.5 W–Fe (2.74 Å) bonds per nm², for the two new faces together.", "The slab's two sides differ, so its energy and stress are their means, and any pair of numbers is in the order of the terminations.", "The slab is bare and stoichiometric. A learned potential (PET-OMat) chose its cut and starting positions, from which r²SCAN relaxed it, with its middle held. A reconstruction may have been missed, and no other thickness was tried.", "The values leave out spin–orbit coupling.", "The remaining notes are on the crystal's structure and ground state.", "r²SCAN puts the magnetic metals Cr, Fe and Co too low in energy beside many of their compounds, so one that has been made can seem unstable, most of all where that element is among its competing phases.", "r²SCAN can give a metal moments that are too large, or that the real one lacks, and can choose the wrong order."], "caution": "The crystal's structure or ground state is in some doubt; see the notes after the results.", "values": {"mean_surface_energy_J_per_m2": 3.45, "work_function_eV": [4.07, 4.01], "mean_tensile_surface_stress_averaged_over_directions_N_per_m": 2.7, "outer_atoms_move_out_from_slab_middle_A": [{"Mo": -0.1, "B": -0.09}, {"Fe": 0.01}], "moment_within_spheres_of_topmost_atoms_μB": [{"Fe": 1.7}, {"Fe": 2.8}], "their_moment_within_spheres_in_the_crystal_μB": [{"Fe": 1.72}, {"Fe": 1.72}]}, "structure": {"cell": {"a": 3.12, "b": 4.643, "c": 7.141}, "sites": [["W", "2a", 0, 0, 0], ["Mo", "2a", 0, 0, 0.4066], ["Fe", "2b", 0, 0.5, 0.204], ["B", "4d", 0, 0.3035, 0.7036]], "relaxed_in": "r²SCAN", "starting_structure": "a calculated one from the Open Quantum Materials Database", "slab": {"atoms": 20, "thickness_A": 15.6, "surface_cell": {"a": 3.12, "b": 4.53, "gamma": 110.2}}}, "ground_state": {"method": "r²SCAN", "program": "dft", "energy_above_hull_meV_per_atom": 26, "magnetic_order": "antiferromagnetic"}, "notes_on_the_results": {"notes": ["Another cut of this face gives 3.53 J/m², as the mean of its two sides.", "The remaining notes are on the crystal's structure and ground state.", "In its magnetic order, a distortion strains the crystal by up to 0.3% and shifts atoms by up to 0.01 Å, which is averaged out in the structure that is given."]}, "run_times": {"this_property": ["The learned potential PET-OMat, first guess at the structure, which DFT may not use (10 atoms): 9 s on 4 vCPUs (Intel Xeon).", "The learned potential PET-OMat, screening and relaxations of candidate slabs, 3 runs (at most 96 atoms): from 45 s (1 face) to 2.9 min (12 faces) on 16 vCPUs (AMD EPYC), summing to 4.6 min.", "r²SCAN relaxation in a fixed cell, 5 runs (spin-polarised, cell with vacuum): from 78 s (20 atoms, 144 k-points, 6 steps) to 5.3 min (40 atoms, 48 k-points, 6 steps) on 16 vCPUs (Intel Xeon), summing to 12 min.", "r²SCAN single point, 9 runs (spin-polarised): from 65 s (30 atoms, 108 k-points, cell with vacuum) to 8.3 min (40 atoms, 108 k-points, cell with vacuum) on 16 vCPUs (Intel Xeon), summing to 28 min.", "Together these used 12 vCPU-hours.", "These runs were for 5 cuts of its faces together."]}}